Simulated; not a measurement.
{"formula": "BaBi2CoO2(PO4)2", "space_group": "P2_1/c", "property": "Bader charges", "method": {"name": "r²SCAN+U (U = 2.3 eV on Co), with Bader's analysis of the density", "program": "our DFT code", "known_error": "In our tests on over 100 crystals, our DFT code's and VASP's mean charges of an element differed by 0.01 e in the median, and by about 0.3 e at most, in perchlorates, where our DFT code's match a calculation with all the electrons."}, "notes": ["Sites are numbered by element in the order of the structure's list, and are given only where an element's atoms differ by 0.05 e or more.", "A Bader charge is not an oxidation state: in a salt it's usually smaller, and in an alloy it also counts how the atoms share the space.", "Our own script averages the atoms' charges, and gives any maximum of the density on a bond between two like atoms of a non-metal or metalloid to those atoms.", "The values leave out spin–orbit coupling.", "The remaining notes are on the crystal's structure and ground state.", "In our tests on oxides, the gap in r²SCAN with a U missed measured ones by 0.5 eV on average, and was about as often too wide as too narrow.", "With spin–orbit coupling a gap in r²SCAN+U is usually too narrow, so it needn't be nearer the real one than the gap without.", "r²SCAN+U can choose the wrong magnetic order, or give one to a crystal that really has none."], "caution": "The crystal's structure or ground state is in some doubt; see the notes after the results.", "values": {"mean_charges_e": {"Ba": 1.69, "Bi": 2.02, "Co": 1.47, "P": 3.86, "O": -1.49}, "charges_of_unlike_sites_e": {"Bi1": 2.08, "Bi2": 1.95, "O1": -1.57, "O2": -1.54, "O3": -1.54, "O4": -1.57, "O5": -1.52, "O6": -1.56, "O7": -1.55, "O8": -1.25, "O9": -1.25, "O10": -1.56}, "mean_basin_volumes_Å3": {"Ba": 23.9, "Bi": 18.5, "Co": 9.2, "P": 2.8, "O": 14.5}}, "structure": {"cell": {"a": 12.096, "b": 5.46, "c": 13.83, "beta": 105.07}, "sites": [["Ba", "4e", 0.1096, 0.1863, 0.3736], ["Bi", "4e", 0.2318, 0.7354, 0.1574], ["Bi", "4e", 0.4672, 0.2088, 0.3211], ["Co", "4e", 0.3592, 0.2448, 0.0725], ["P", "4e", 0.0774, 0.2282, 0.1164], ["P", "4e", 0.3422, 0.7314, 0.4216], ["O", "4e", 0.036, 0.7319, 0.9599], ["O", "4e", 0.0767, 0.5095, 0.6776], ["O", "4e", 0.1021, 0.0578, 0.6946], ["O", "4e", 0.1805, 0.2145, 0.0696], ["O", "4e", 0.2591, 0.684, 0.8212], ["O", "4e", 0.3166, 0.0371, 0.9423], ["O", "4e", 0.3185, 0.597, 0.0028], ["O", "4e", 0.3883, 0.0266, 0.7003], ["O", "4e", 0.3941, 0.5242, 0.6842], ["O", "4e", 0.4657, 0.7386, 0.9147]], "relaxed_in": "r²SCAN+U (U = 2.3 eV on Co)", "starting_structure": "a calculated one from the Open Quantum Materials Database"}, "ground_state": {"method": "r²SCAN+U", "program": "our DFT code", "energy_above_hull_meV_per_atom": 0, "magnetic_order": "ferromagnetic", "kind_of_order_is_decided_in_this_method": false}, "notes_on_the_results": {"notes": ["The remaining notes are on the crystal's structure and ground state.", "The magnetic order is undecided, since the lowest states are too close to rank with confidence.", "The gap depends on the order: in r²SCAN+U and on the same k-points, another state, with opposed spins and no net moment, has a gap that is 0.08 eV wider.", "The ground state's band edges weren't searched for again with spin–orbit coupling, so its gap with that may be too wide."]}, "run_times": {"this_property": ["Our DFT code, r²SCAN+U single point with Bader charges (64 atoms, 48 k-points, spin-polarised): 5.1 min on 16 vCPUs (Intel Xeon)."]}}